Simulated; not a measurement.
{"material": "amorphous Ta₆₁Nb₁₇Bi₁₁Ge₁₁ oxide", "nominal_atomic_percent": {"Bi": 3.3, "Ge": 3.3, "Nb": 5.1, "O": 70.01, "Ta": 18.29}, "how_its_cells_were_made": "The learned potential PET-MAD-S 1.6 cooled 6 melts of about 100 atoms (starting temperature 3900 to 4500 K) at 86 to 99 K/ps, with its pressure corrected to DFT's, to 45% of their starting temperature, and then to 300 K in a few ps. VASP, in r²SCAN+rVV10 without spin, then relaxed each glass's atoms and volume at 0 K. Springs kept the hot anions from pairing. So fast a quench leaves more disorder than a real glass has, and the composition may really crystallise or unmix.", "cell": "Number 1 of 6. One cell's values scatter about the glass's.", "atoms_in_the_cell": {"Bi": 3, "Ge": 3, "Nb": 5, "O": 68, "Ta": 18}, "structure": {"method": "A learned potential's quench, last relaxed in r²SCAN+rVV10 by our DFT code.", "cubic_cell_side_angstrom": 11.342, "positions_angstrom": {"Bi": [[10.79, 10.07, 3.42], [2.22, 0.58, 3.81], [3.45, 9.18, 1.57]], "Ge": [[3.59, 3.69, 11.32], [8.91, 0.21, 6.12], [0.66, 10.2, 10.48]], "Nb": [[9.96, 2.54, 3.79], [0.88, 0.38, 7.45], [3.8, 6.5, 5.05], [5.96, 6.53, 10.37], [9.19, 5.36, 9.48]], "O": [[3.96, 10.57, 3.19], [3.42, 4.76, 6.5], [7.54, 10.23, 10.82], [7.5, 5.18, 10.12], [10.5, 5.88, 1.39], [0.63, 1.78, 8.68], [0.9, 7.57, 8.72], [2.91, 5.88, 8.83], [1.88, 1.58, 6.34], [4.91, 0.85, 7.1], [5.41, 6.4, 5.9], [10.61, 0.33, 6.53], [10.47, 9.74, 11.16], [7.09, 7.87, 10.1], [0.04, 1.47, 3.43], [8.34, 8.14, 1.2], [4.83, 9.78, 6.06], [6.48, 11.14, 3.97], [7.9, 1.16, 7.18], [9.62, 7.03, 10.36], [2.85, 0.33, 8.68], [10.5, 4.32, 10.42], [3.52, 4.51, 1.46], [1.69, 3.6, 4.79], [0.53, 10.24, 8.71], [1.31, 10.45, 2.46], [5.53, 6.15, 8.49], [9.07, 4.0, 8.11], [10.14, 4.28, 3.33], [8.54, 6.72, 3.54], [9.02, 10.65, 2.21], [1.16, 5.74, 3.23], [10.05, 2.95, 5.67], [9.09, 9.08, 8.8], [0.87, 3.7, 1.68], [1.59, 6.3, 11.24], [4.22, 7.44, 10.67], [1.89, 3.58, 10.65], [1.25, 0.46, 10.94], [6.14, 6.04, 3.47], [8.8, 0.86, 4.52], [10.96, 8.08, 3.02], [8.09, 4.85, 5.67], [0.41, 4.37, 7.21], [5.83, 3.52, 7.65], [10.51, 6.05, 5.29], [8.61, 9.87, 6.14], [3.81, 1.95, 10.99], [6.8, 8.37, 4.26], [3.99, 8.05, 4.06], [2.06, 10.29, 6.58], [5.65, 8.84, 2.16], [1.9, 9.05, 10.91], [3.15, 8.77, 8.35], [6.55, 0.66, 1.2], [4.71, 4.49, 10.23], [6.25, 1.42, 9.73], [2.89, 2.25, 2.78], [5.37, 10.34, 9.03], [3.03, 3.07, 8.35], [2.27, 7.25, 6.07], [6.25, 6.34, 0.91], [4.42, 10.48, 0.21], [7.74, 7.48, 6.52], [11.04, 8.64, 6.42], [9.69, 6.4, 7.8], [8.49, 2.22, 2.52], [3.66, 5.11, 3.88]], "Ta": [[5.35, 9.61, 4.23], [5.98, 11.2, 10.89], [6.27, 1.76, 7.9], [2.45, 7.35, 9.92], [10.68, 6.25, 3.37], [0.35, 4.93, 0.39], [1.44, 8.48, 7.17], [2.3, 4.05, 2.97], [9.88, 4.65, 6.51], [1.93, 3.5, 6.66], [7.72, 0.51, 2.68], [4.35, 4.74, 8.25], [4.09, 10.39, 7.75], [8.86, 8.72, 10.82], [7.23, 6.38, 5.03], [2.21, 1.74, 9.88], [9.27, 8.32, 7.17], [6.93, 7.39, 2.32]]}}, "density": {"method": "The volume that VASP's r²SCAN+rVV10 gave after the learned potential's quench.", "known_error": "It was 4% from the measured density (root mean square) in 45 oxide glasses and dense films.", "g_per_cm3": 6.43}, "thermal_conductivity": {"method": "Calculated by the harmonic theory of Allen and Feldman, in r²SCAN+rVV10 without spin, by our plane-wave PAW DFT code. That relaxed the cell's atoms again at its volume, to 0.003 eV/Å, and found its force constants by perturbation theory, at 500 eV and Γ. They were interpolated to 4×4×4 wavevectors, with the long-ranged forces of the Born charges. A mode's diffusivity sums its couplings to the others by the heat flux, and we gave that sum's delta function a Gaussian's standard deviation of 1.1 meV, which is four spacings of the lower half of the modes. The modes have Bose–Einstein statistics, and the structure is frozen at every temperature. Anharmonicity, the long free paths of sound waves, any electrons' heat and a film's interfaces are left out.", "known_error": "It usually reads low, and it failed its check on films. For about 55 bulk oxide glasses at room temperature, it gave a median 0.8 of the measured value, and 0.65 to 1.1 for eight in ten. About a quarter of those were measured as diffusivities, which we multiplied by our own heat capacities. For 19 oxide and nitride films the median was 0.8 too, but that range was 0.5 to 1.6, and it predicted the changes between one laboratory's films no better than assuming none. In–Zn and In–Ga–Zn oxides read 0.45 to 0.75, and no oxide of Hf or Zr could be checked. Other temperatures are nearly unchecked, and the cold values can be much lower still, as Si₃N₄'s was at 100 K.", "at_300_k_w_per_m_k": 0.568, "along_x_y_and_z_at_300_k_w_per_m_k": [0.563, 0.54, 0.601], "by_temperature_w_per_m_k": {"100 K": 0.301, "150 K": 0.4, "200 K": 0.473, "250 K": 0.527, "300 K": 0.568, "400 K": 0.623, "500 K": 0.655, "600 K": 0.675}}, "dielectric_response": {"method": "Perturbation theory in r²SCAN+rVV10 by our DFT code, on a shifted 2×2×2 mesh, with the ions' part from the harmonic modes at Γ. One soft mode can dominate that part in a cell.", "known_error": "These weren't themselves checked against measurements. In 356 oxide cells both constants were a median 2% above those of a method in VASP, whose static constant erred by about 25% against measured oxides. That one was 1.6 to 1.8 times too high for five of nine films with much La or Zr, and only 0.4 to 0.6 of the four highest measured constants, those of Nb₂O₅, SrTa₂O₆, LaLuO₃ and a bismuth borate.", "electronic_dielectric_constant": 4.06, "static_dielectric_constant": 19.4, "mean_born_charges_e": {"Bi": 4.18, "Ge": 3.9, "Nb": 5.74, "O": -2.42, "Ta": 6.21}}, "run_times": ["r²SCAN+rVV10 relaxation, perturbation theory with a field and Allen–Feldman sums in our DFT code (97 atoms): 614 s on 16 vCPUs (AMD EPYC)."]}